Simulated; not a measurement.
{"formula": "Cs2CaMgP2", "space_group": "P-4m2", "property": "spin–orbit splittings at the band edges", "method": {"name": "r²SCAN with spin–orbit coupling", "program": "our DFT code", "known_error": "In our tests on 11 semiconductors with no atom heavier than tellurium, r²SCAN's split-off energies were typically 5% under the measured ones (in Carrier and Wei, arXiv:cond-mat/0403409), while its gaps are usually too narrow, and its spin splittings have had only one test against measurement (Sakano et al., arXiv:1205.3005)."}, "notes": ["The bands, and so the gap, were made self-consistent with spin–orbit coupling, with no atom moved.", "Coordinates of k are in the reciprocal axes of the conventional cell.", "The remaining notes are on the crystal's structure and ground state.", "The gap in r²SCAN+rVV10 is typically 20 to 30% too narrow, by our tests."], "caution": "The crystal's structure or ground state is in some doubt; see the notes after the results.", "values": {"r²SCAN_gap_without_the_coupling_eV": 1.81, "r²SCAN_gap_with_the_coupling_eV": 1.81, "valence_top_at": "near k = (0.38, 0, 0)", "conduction_bottom_at": "Γ", "valence_spin_splitting_meV": 2, "conduction_spin_splitting_meV": 0, "conduction_spin_splitting_coefficient_α_eV_Å": "under 0.05"}, "structure": {"cell": {"a": 4.774, "c": 8.196}, "sites": [["Cs", "2g", 0, 0.5, 0.3677], ["Ca", "1a", 0, 0, 0], ["Mg", "1b", 0.5, 0.5, 0], ["P", "2g", 0, 0.5, 0.8268]], "relaxed_in": "r²SCAN+rVV10", "starting_structure": "a calculated one from the Open Quantum Materials Database"}, "ground_state": {"method": "r²SCAN+rVV10", "program": "our DFT code", "energy_above_hull_meV_per_atom": 22, "magnetic_order": "none"}, "repeats": [{"of": "a study of the band edges with spin–orbit coupling", "report": ["VASP calculated the crystal again in r²SCAN with spin–orbit coupling, self-consistently and with no atom moved. VASP's levels were taken at the k-points of our DFT code's edges. The bands without the coupling are our DFT code's, and so is the finding of which levels have opposed spins.", "Band gap with the coupling: 1.80 eV, indirect, from a point near k = (0.38, 0, 0) to Γ. Here k is in the reciprocal axes of the conventional cell.", "Without the coupling, neither edge is a threefold level that lies clear of the other bands, so no split-off energy is given.", "Spins at the valence edge: the band's two branches lie 1.8 meV apart. The edge lies 0.165 Å⁻¹ from X, where time reversal makes them meet, and 40 meV higher than the band there. That is more than the splitting, so the edge has been moved by something else, and no linear coefficient describes it.", "Spins at the conduction edge: the band's two branches lie within 1 meV of each other. Near Γ they have no splitting that is linear in k, or one with a coefficient under 0.05 eV Å. The fit gives about 0.037, which is too small for this tool to resolve."]}], "notes_on_the_results": {"notes": ["Without the coupling, neither edge is a threefold level that lies clear of the other bands, so no split-off energy is given.", "Spins at the valence edge: the band's two branches lie 1.7 meV apart. The edge lies 0.165 Å⁻¹ from X, where time reversal makes them meet, and 38 meV higher than the band there. That is more than the splitting, so the edge has been moved by something else, and no linear coefficient describes it.", "Spins at the conduction edge: the band's two branches lie within 1 meV of each other. Near Γ they have no splitting that is linear in k, or one with a coefficient under 0.05 eV Å. The fit gives about 0.028, which is too small to be resolved here.", "The remaining notes are on the crystal's structure and ground state.", "The crystal's relaxation moved far from the starting structure.", "The crystal's strongest bonds, judged by their lengths, formed layers before its relaxation, and now form a three-dimensional network."]}, "run_times": {"this_property": ["Our DFT code, r²SCAN single point, 2 runs (6 atoms): 10 s (75 k-points) and 11 s (192 k-points) on 4 vCPUs (Intel Xeon).", "Our DFT code, r²SCAN single point with band energies, 3 runs (6 atoms, 75 k-points): from 12 s (bands at 7 k-points) to 14 s (bands at 10 k-points) on 4 vCPUs (Intel Xeon), summing to 39 s.", "Our DFT code, r²SCAN+SOC single point with band energies (6 atoms, 75 k-points, with a search for the band edges over many further k-points): 17 s on 16 vCPUs (Intel Xeon).", "Together these used 8.5 vCPU-minutes."]}}